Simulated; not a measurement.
{"formula": "BaAuIn2Ga", "space_group": "I4mm", "property": "barrier to an atom's migration", "of": {"atom": "In", "mechanism": "interstitial", "path": "the easiest"}, "method": {"name": "a search for hops in the learned potential PET-MAD, which gave no path to be calculated in r²SCAN", "program": "UPET 0.3.1 and ASE 3.30", "known_error": "For self-interstitials in our tests, plain r²SCAN was within 0.06 eV of the measured barrier in four pure metals, and 0.8 eV above it in platinum."}, "notes": ["The search ran in the learned potential PET-MAD, in a supercell of 45 atoms that repeats every 11.5 Å, with the crystal's lattice held. The interstitial and its saddles were then relaxed again in a cell of 270 atoms (19.9 Å), whose energies are given.", "Within one search, any second potential only recalculates the energies, with no atom moved, and its figures aren't given here.", "The values leave out spin–orbit coupling."], "caution": "Some of these results are doubtful; see the notes after them.", "structure": {"cell": {"a": 4.685, "c": 11.765}, "sites": [["Ba", "2a", 0, 0, 0], ["Au", "2a", 0, 0, 0.3856], ["In", "4b", 0, 0.5, 0.2485], ["Ga", "2a", 0, 0, 0.605]], "relaxed_in": "r²SCAN", "starting_structure": "a guess, made by putting other elements into another crystal's structure, and relaxing or resizing it with learned potentials"}, "values": {"barrier_eV": null}, "ground_state": {"method": "r²SCAN", "program": "dft", "energy_above_hull_meV_per_atom": 0, "magnetic_order": "none"}, "notes_on_the_results": {"notes": ["No barrier is given, since in the learned potential PET-MAD the extra In takes a site of Au and pushes that atom out, which would then move on in its place.", "The interstitial is at (0.00, 0.00, 0.39), with 1 Ga at 2.71 Å, 1 Au at 2.85 Å and 4 In at 2.93 to 2.96 Å (1 atom of Au has moved 2.9 Å).", "Energies are counted from the interstitial's lowest form. The hops are one of 4.69 Å along a, with its saddle at 1.08 eV; one in which 2 atoms move together, by 2.86 and 2.86 Å, at 1.12 eV; one in which 2 atoms move, but not in step, by 5.48 and 4.85 Å, at 1.26 eV; one in which 2 atoms move together, by 4.85 and 2.85 Å, at 1.27 eV; one in which 2 atoms move, but not in step, by 5.48 and 2.86 Å, at 1.28 eV.", "As the potential relaxes them, without DFT, the hops that it followed to a saddle cross the crystal in the ab plane at 1.08 eV, which fails a check and may be far off. That figure doesn't count as a value. Every barrier, place, length and energy here, but the perfect crystal's, comes from structures that the learned potential relaxed and DFT didn't."]}, "run_times": {"this_property": ["The learned potential PET-MAD, relaxations and nudged elastic bands for an interstitial's hops, then single points of the smaller cell in PET-OMat (46 atoms, at least 5 paths, minima and saddles relaxed again with 271 atoms): 3.3 h on 16 vCPUs (AMD EPYC)."]}}